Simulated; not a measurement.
{"formula": "Sr2Pd4PtGe3", "space_group": "P-4m2", "property": "Bader charges", "method": {"name": "r²SCAN, with Bader's analysis of the density", "program": "our DFT code", "known_error": "In our tests on over 100 crystals, our DFT code's and VASP's mean charges of an element differed by 0.01 e in the median, and by about 0.3 e at most, in perchlorates, where our DFT code's match a calculation with all the electrons."}, "notes": ["A Bader charge is not an oxidation state: in a salt it's usually smaller, and in an alloy it also counts how the atoms share the space.", "Our own script averages the atoms' charges, and gives any maximum of the density on a bond between two like atoms of a non-metal or metalloid to those atoms.", "Electrons between the atoms, as in an electride, count as an atom's unless the density has a maximum there.", "The values leave out spin–orbit coupling."], "values": {"mean_charges_e": {"Sr": 1.42, "Pd": -0.57, "Pt": -0.72, "Ge": 0.06}, "mean_basin_volumes_Å3": {"Sr": 17.9, "Pd": 20.9, "Pt": 23.1, "Ge": 18.5}}, "structure": {"cell": {"a": 4.365, "c": 10.381}, "sites": [["Sr", "2g", 0, 0.5, 0.258], ["Pd", "1a", 0, 0, 0], ["Pd", "1b", 0.5, 0.5, 0], ["Pd", "2g", 0, 0.5, 0.6448], ["Pt", "1c", 0.5, 0.5, 0.5], ["Ge", "1d", 0, 0, 0.5], ["Ge", "2g", 0, 0.5, 0.8801]], "relaxed_in": "r²SCAN", "starting_structure": "a calculated one from the Alexandria database"}, "ground_state": {"method": "r²SCAN", "program": "our DFT code", "energy_above_hull_meV_per_atom": 112, "magnetic_order": "none"}, "run_times": {"this_property": ["Our DFT code, r²SCAN single point with Bader charges (10 atoms, 432 k-points): 39 s on 4 vCPUs (AMD EPYC)."]}}